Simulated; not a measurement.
{"formula": "La5PtSe4", "space_group": "I4/mmm", "property": "orbital make-up of the electronic states", "method": {"name": "r²SCAN+rVV10, with Löwdin's projections of the states", "program": "our DFT code", "known_error": "In our tests on 61 crystals, our DFT code and VASP agreed within 0.05 eV on a centre and 1 point on a share nine times in ten, but another choice of orbitals often changes a share by 10 to 60% of itself, and typically moves a centre by 0.1 eV, or by 0.3 for an early metal's d and 0.7 for a metal's p."}, "notes": ["Our DFT code projects the states on free atoms' orbitals, made orthogonal by Löwdin's method, and our own script averages over energy, so counts and shares are approximate.", "A shell's centre is the mean energy of the middle 80% of its filled states, over all its element's atoms, and its marks are the means around their 10% and 90% points. Its count includes its share of the bonds, so a formally empty shell has one too.", "Energies are from the Fermi level, and states are counted down to −12 eV, or −17 for La 5d and Se 4p. A shell may have gaps between its marks, so its centre is a mean and needn't be a level. Weight in a distant band can pull a mark far out, and the centre too.", "Densities of states are of both spins, and are converged to about 5%, except beside narrow peaks and in dips. Those at the Fermi level are averaged over about 0.1 eV, so beside a steep edge they take in its tail.", "The rest of the states lies in shells that aren't named, such as most elements' outer s, or in no orbital, as between the atoms. Most metals' empty p shells aren't projected on, so their neighbours' counts and shares take in part of that weight.", "The d shell of La is wide enough to take in part of the neighbours' states, so its weight in the filled states and at the Fermi level can be too high.", "The f shell of La is empty in the free atom, so its count is mixed in from other states, and its weight in the filled states and at the Fermi level depends much on the projection.", "These states are calculated without spin–orbit coupling, which would split Pt 5d and Se 4p."], "structure": {"cell": {"a": 4.299, "c": 30.331}, "sites": [["La", "2a", 0, 0, 0], ["La", "4e", 0, 0, 0.2018], ["La", "4e", 0, 0, 0.4025], ["Pt", "2b", 0, 0, 0.5], ["Se", "4e", 0, 0, 0.1012], ["Se", "4e", 0, 0, 0.3023]], "relaxed_in": "r²SCAN+rVV10", "starting_structure": "a calculated one from the Alexandria database"}, "values": {"filled_shells": {"La 5d": {"electrons_per_atom": 2.1, "centre_eV": -3.08, "lower_mark_eV": null, "upper_mark_eV": -0.2}, "La 4f": {"electrons_per_atom": 0.2, "centre_eV": -2.52, "lower_mark_eV": -4.5, "upper_mark_eV": -0.1}, "Pt 5d": {"electrons_per_atom": 8.9, "centre_eV": -3.49, "lower_mark_eV": -4.1, "upper_mark_eV": -3.0}, "Se 4p": {"electrons_per_atom": 4.4, "centre_eV": -4.36, "lower_mark_eV": -5.2, "upper_mark_eV": -3.5}}, "states_at_the_fermi_level_per_eV_per_atom": 0.58, "mean_states_per_eV_per_atom_in_ranges_from_the_fermi_level": {"−1.5 to 0 eV": 0.33, "−0.3 to 0 eV": 0.63, "0 to 0.3 eV": 0.72, "0 to 1.5 eV": 1.08}, "shares_at_the_fermi_level_percent": {"La 5d": 71, "La 4f": 11, "Se 4p": 3, "Pt 5d": 2, "the rest": 12}, "states_at_the_fermi_level_per_eV_per_atom_of_its_element": {"La 5d": 0.83, "La 4f": 0.13, "Pt 5d": 0.14, "Se 4p": 0.048}}, "ground_state": {"method": "r²SCAN+rVV10", "program": "our DFT code", "energy_above_hull_meV_per_atom": 26, "magnetic_order": "none"}, "notes_on_the_results": {"notes": ["Part of La 5d lies far down, among the s bands, which pull its lower mark down to −8.0 eV, so that isn't given as a value.", "Within 1.5 eV of the Fermi level the density of states, per eV and atom and averaged over about 0.1 eV, is highest (3.89) at the upper end of that range. Within 1.5 eV of the Fermi level it is lowest (0.022) at the lower end of that range."]}, "run_times": {"this_property": ["Our DFT code, r²SCAN+rVV10 single point with density of states (10 atoms, 8×8×8 k-mesh, 16×16×16 k-mesh for the density of states): 66 s on 16 vCPUs (AMD EPYC)."]}}